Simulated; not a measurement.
{"formula": "Mg2Ag3Au4", "space_group": "C2/m", "property": "relaxed structure and formation energy", "method": {"name": "r²SCAN", "program": "dft", "known_error": "On alloys and other crystals with few anions or none in our tests, it missed measured formation enthalpies by 0.05 eV per atom and volumes by 1.5% on average. Its competing phases and elements may have used any of our builds. Put on one zero, their energies agreed within 0.13 meV per atom in nine of ten, but about one magnetic run in fifty ended in another state."}, "notes": ["A learned potential took the relaxation's first steps, and DFT finished it. No distortion of lower symmetry was looked for, except any that an order of spins or orbitals brings, so the crystal may be unstable against one.", "The values with spin–orbit coupling rest on a further run, with no atom moved. All the others leave it out.", "The hull is built from a list of measured and predicted phases of these elements, in the same method. Most of those were relaxed by a learned potential and then loosely by DFT, which in a few left the potential's cell as it was.", "In our tests the cohesive energies of 22 transition metals missed by 0.4 eV per atom on average, and a compound carries its elements' errors in proportion.", "The states at the Fermi level are averaged over about 0.1 eV.", "A label such as Ag1 counts that element's sites, in the structure's order.", "The formation energy is relative to hcp Mg, fcc Ag and fcc Au.", "Our list of phases has no other structure of this formula, so none was compared."], "structure": {"cell": {"a": 9.053, "b": 4.103, "c": 8.749, "beta": 106.52}, "sites": [["Mg", "4i", 0.3298, 0, 0.7795], ["Ag", "2a", 0, 0, 0], ["Ag", "4i", 0.3355, 0, 0.4471], ["Au", "4i", 0.0045, 0, 0.3297], ["Au", "4i", 0.3335, 0, 0.1118]], "relaxed_in": "r²SCAN", "before_relaxation": {"source": "a calculated one from the Alexandria database", "space_group": "C2/m", "cell": {"a": 9.17, "b": 4.165, "c": 8.799, "beta": 107.38}, "sites": [["Mg", "4i", 0.3303, 0, 0.7787], ["Ag", "2a", 0, 0, 0], ["Ag", "4i", 0.3352, 0, 0.4469], ["Au", "4i", 0.0037, 0, 0.3302], ["Au", "4i", 0.3337, 0, 0.1115]]}}, "values": {"formation_energy_eV_per_atom": -0.309, "energy_above_hull_meV_per_atom": 14, "cohesive_energy_eV_per_atom": 3.17, "band_gap_eV": 0.0, "states_at_fermi_level_per_eV_per_atom": 0.24, "unenhanced_sommerfeld_coefficient_mJ_per_K2_per_mol_of_atoms": 0.56, "density_g_per_cm3": 12.36, "volume_Å3_per_atom": 17.31, "magnetic_order": "none", "formation_energy_with_spin_orbit_eV_per_atom": -0.313, "band_gap_with_spin_orbit_eV": 0.0, "states_at_fermi_level_with_spin_orbit_per_eV_per_atom": 0.24, "dimensions_of_bonding": 3, "is_polar": false, "nearest_neighbours_Å": {"Mg–Au": 2.85, "Ag–Ag": 2.86, "Ag–Au": 2.87}, "neighbours": {"Mg": "7 Au at 2.85 to 2.92 Å and 5 Ag (1 at 2.92, 2 at 2.93 and 2 at 2.95 Å) [cuboctahedron]", "Ag1": "8 Au (2 at 2.87, 4 at 2.88 and 2 at 2.90 Å) and 4 Mg at 2.93 Å [cuboctahedron]", "Ag2": "3 Ag (1 at 2.86 and 2 at 2.88 Å), 6 Au (1 at 2.88, 4 at 2.92 and 1 at 2.93 Å) and 3 Mg (1 at 2.92 and 2 at 2.95 Å) [cuboctahedron]", "Au1": "3 Mg (2 at 2.86 and 1 at 2.90 Å), 6 Ag (1 at 2.87, 1 at 2.88 and 4 at 2.92 Å) and 3 Au (2 at 2.93 and 1 at 3.00 Å) [cuboctahedron]", "Au2": "4 Mg (2 at 2.85, 1 at 2.90 and 1 at 2.92 Å), 4 Ag (2 at 2.88, 1 at 2.90 and 1 at 2.93 Å) and 4 Au (2 at 2.93 and 2 at 2.94 Å) [cuboctahedron]"}, "lowest_mixture_of_other_formulas": [{"formula": "Mg2Au3", "space_group": "I4/mmm", "share_of_atoms": 0.556, "formation_energy_eV_per_atom": -0.533, "structure_is_from": "Alexandria"}, {"formula": "Ag3Au", "space_group": "Pm-3m", "share_of_atoms": 0.444, "formation_energy_eV_per_atom": -0.059, "structure_is_from": "the Materials Project"}], "energy_above_that_mixture_meV_per_atom": 14}, "notes_on_the_results": {"notes": ["The relaxed crystal is itself among the listed phases, one from Alexandria.", "No lower state came from starting with parallel spins."]}, "run_times": {"relaxation_and_ground_state": ["The learned potential PET-MAD, first guess at the structure, which DFT may not use (9 atoms): 16 s on 4 vCPUs (AMD EPYC).", "r²SCAN single point, 4 runs (9 atoms): from 12 s (200 k-points, light settings) to 21 s (200 k-points, spin-polarised, light settings) on 4 vCPUs (AMD EPYC), summing to 65 s.", "r²SCAN single point (9 atoms, 576 k-points): 14 s on 16 vCPUs (AMD EPYC).", "r²SCAN relaxation, 2 runs (9 atoms): 15 s (288 k-points, 7 steps) and 20 s (576 k-points, 5 steps) on 16 vCPUs (AMD EPYC).", "r²SCAN single point with band energies (9 atoms, 300 k-points, bands at 432 k-points): 21 s on 16 vCPUs (AMD EPYC).", "r²SCAN single point with density of states (9 atoms, 144 k-points, 1,152-point k-mesh for the density of states): 15 s on 16 vCPUs (AMD EPYC).", "r²SCAN+SOC single point with density of states (9 atoms, 144 k-points, 1,152-point k-mesh for the density of states): 44 s on 16 vCPUs (AMD EPYC).", "Together these used 40 vCPU-minutes."]}}